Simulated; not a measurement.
{"formula": "CsAuCl4", "space_group": "C2/c", "property": "phonon spectrum", "method": {"name": "harmonic phonons by finite displacements in r²SCAN+rVV10", "program": "The DFT code for the forces and phonopy 4.13 for the interpolation, with our own scripts for the force constants and sums", "known_error": "In our tests of r²SCAN on insulators without moments, the highest optical frequency at Γ, without any longitudinal shift, was typically 1.3% from the measured one (91 crystals) and the entropy at 298 K 1.2% (62), with nine in ten within about 6 and 4%, but one soft polar mode was 30% too low."}, "notes": ["The force constants are from frozen waves at 6 distinct wavevectors, on a superlattice that is at least 12 Å across.", "The LO–TO splitting is from Born charges and ε∞ found by perturbation theory with r²SCAN.", "The optical frequencies at Γ are without the shift of the longitudinal modes.", "The sums over the modes are given whether or not the crystal survives to each temperature, and leave out anharmonicity and thermal expansion.", "An instability between the calculated wavevectors could be missed, as could a weak one to a uniform strain.", "The Debye temperature is that of a Debye spectrum with the same mean frequency, and can lie far from the usual one, which rests on the sound waves.", "The dispersion's lines are in the reciprocal axes of the conventional cell, and run from Γ up to the wave that doubles the primitive cell. A point with * is interpolated, which is least sure for the lowest branches, and can make a real mode imaginary. At ζ = 0 the longitudinal modes have their shift for that direction.", "Wavevectors q are in the reciprocal axes of the conventional cell.", "The values leave out spin–orbit coupling.", "The remaining notes are on the crystal's structure and ground state.", "In our tests on compounds of Rh, Ir, Pd, Pt or Au with oxygen or a halogen, the gap in r²SCAN+rVV10 was typically 30 to 50% narrower than HSE06's, which may itself be too wide."], "caution": "The crystal's structure or ground state is in some doubt; see the notes after the results.", "structure": {"cell": {"a": 13.476, "b": 6.176, "c": 9.123, "beta": 107.97}, "sites": [["Cs", "4e", 0, 0.158, 0.25], ["Au", "4c", 0.25, 0.25, 0], ["Cl", "8f", 0.0782, 0.3471, 0.9414], ["Cl", "8f", 0.2172, 0.0507, 0.6283]], "relaxed_in": "r²SCAN+rVV10", "starting_structure": "a calculated one from the Materials Project"}, "values": {"has_imaginary_modes": false, "highest_frequency_cm-1": 372, "optical_frequencies_at_gamma_cm-1": [31, 34, 38, 46, 47, 55, 57, 64, 68, 70, 71, 76, 94, 94, 97, 101, 105, 135, 141, 164, 165, 176, 177, 184, 185, 310, 313, 338, 338, 344, 344, 349, 354], "highest_longitudinal_frequency_at_gamma_cm-1": 362, "frequencies_at_zone_boundary_cm-1": {"q = (1, 0, 1/2)": [14, 14, 35, 35, 38, 38, 49, 49, 50, 50, 63, 63, 74, 74, 82, 82, 98, 98, 107, 107, 141, 141, 167, 167, 177, 177, 184, 184, 310, 310, 336, 336, 342, 342, 367, 367], "q = (0, 0, 1/2)": [15, 15, 23, 23, 36, 36, 47, 47, 57, 57, 65, 65, 73, 73, 84, 84, 94, 94, 105, 105, 140, 140, 165, 165, 176, 176, 184, 184, 312, 312, 339, 339, 345, 345, 352, 352], "q = (1/2, 1/2, 1/2)": [20, 23, 29, 36, 38, 41, 45, 54, 54, 57, 57, 61, 66, 70, 73, 76, 79, 97, 109, 116, 140, 145, 168, 169, 174, 176, 183, 185, 310, 312, 338, 340, 341, 344, 351, 366], "q = (1, 0, 0)": [21, 23, 27, 32, 34, 43, 47, 50, 52, 52, 61, 67, 72, 73, 82, 86, 95, 101, 101, 110, 140, 141, 166, 167, 176, 177, 183, 185, 309, 312, 336, 338, 338, 341, 362, 372], "q = (1/2, 1/2, 0)": [24, 24, 28, 36, 36, 46, 46, 47, 47, 57, 59, 64, 68, 68, 75, 75, 87, 88, 112, 115, 141, 145, 167, 169, 175, 176, 184, 184, 311, 312, 338, 340, 342, 345, 351, 366]}, "dispersion_cm-1": {"(ζ, 0, 0)": {"ζ = 0": [0, 0, 0, 31, 34, 38, 46, 55, 56, 57, 67, 68, 70, 71, 76, 94, 95, 97, 101, 105, 136, 141, 164, 165, 176, 177, 184, 185, 310, 313, 338, 339, 344, 344, 354, 362], "ζ = 1/2*": [13, 14, 29, 30, 35, 39, 48, 50, 53, 55, 62, 66, 71, 75, 82, 85, 95, 98, 103, 108, 139, 140, 165, 166, 177, 177, 184, 185, 310, 313, 338, 339, 339, 342, 359, 368], "ζ = 1": [21, 23, 27, 32, 34, 43, 47, 50, 52, 52, 61, 67, 72, 73, 82, 86, 95, 101, 101, 110, 140, 141, 166, 167, 176, 177, 183, 185, 309, 312, 336, 338, 338, 341, 362, 372]}, "(0, ζ, 0)": {"ζ = 0": [0, 0, 0, 31, 34, 38, 46, 47, 55, 57, 64, 70, 71, 76, 76, 94, 95, 97, 101, 105, 135, 143, 164, 165, 176, 177, 184, 185, 310, 313, 339, 344, 344, 345, 349, 357], "ζ = 1/2*": [16, 26, 35, 37, 40, 42, 43, 48, 53, 57, 59, 60, 66, 68, 77, 77, 81, 94, 109, 117, 142, 144, 168, 169, 175, 176, 183, 185, 311, 312, 337, 340, 342, 343, 357, 362], "ζ = 1": [21, 23, 27, 32, 34, 43, 47, 50, 52, 52, 61, 67, 72, 73, 82, 86, 95, 101, 101, 110, 140, 141, 166, 167, 176, 177, 183, 185, 309, 312, 336, 338, 338, 341, 362, 372]}, "(0, 0, ζ)": {"ζ = 0": [0, 0, 0, 31, 34, 38, 46, 50, 55, 57, 68, 70, 70, 71, 76, 94, 95, 97, 101, 105, 140, 141, 164, 165, 176, 177, 184, 185, 310, 313, 338, 342, 344, 344, 350, 354], "ζ = 1/4*": [7, 12, 17, 24, 34, 40, 49, 49, 50, 60, 63, 68, 72, 73, 78, 91, 94, 95, 104, 105, 140, 141, 164, 165, 176, 177, 184, 185, 311, 313, 338, 341, 345, 345, 351, 354], "ζ = 1/2": [15, 15, 23, 23, 36, 36, 47, 47, 57, 57, 65, 65, 73, 73, 84, 84, 94, 94, 105, 105, 140, 140, 165, 165, 176, 176, 184, 184, 312, 312, 339, 339, 345, 345, 352, 352]}}, "density_of_states": {"bin_width_cm-1": 20, "percent_of_modes": [3, 11, 16, 13, 8, 6, 1, 5, 11, 6, 0, 0, 0, 0, 0, 6, 5, 9, 3]}, "mean_frequency_cm-1": 146, "mean_frequency_by_element_cm-1": {"Cs": 54, "Au": 115, "Cl": 177}, "debye_temperature_of_the_mean_frequency_K": 280, "widest_gap_cm-1": 123, "branch_groups": [{"branches": 20, "range_cm-1": [0, 117], "kinetic_energy_percent": {"Cl": 50, "Cs": 30, "Au": 20}}, {"branches": 2, "range_cm-1": [135, 145], "kinetic_energy_percent": {"Cl": 73, "Au": 26}}, {"branches": 6, "range_cm-1": [164, 185], "kinetic_energy_percent": {"Cl": 92}}, {"branches": 2, "range_cm-1": [308, 313], "kinetic_energy_percent": {"Cl": 100}}, {"branches": 6, "range_cm-1": [335, 372], "kinetic_energy_percent": {"Cl": 83, "Au": 17}}], "zero_point_energy_meV_per_atom": 27.1, "vibrational_free_energy_meV_per_atom": {"50 K": 25, "100 K": 17, "200 K": -11, "298 K": -51, "600 K": -214, "1000 K": -491}, "vibrational_entropy_J_per_K_mol_atoms": {"50 K": 10.0, "100 K": 20.1, "200 K": 33.9, "298 K": 43.0, "600 K": 59.8, "1000 K": 72.4}, "isochoric_heat_capacity_J_per_K_mol_atoms": {"50 K": 11.8, "100 K": 17.4, "200 K": 22.0, "298 K": 23.5, "600 K": 24.5, "1000 K": 24.8}, "isochoric_specific_heat_at_298_K_J_per_g_K": 0.298, "mean_on_site_force_constant_N_per_m": {"Cs": 27, "Au": 309, "Cl": 91}, "rms_displacement_along_one_axis_at_298_K_Å": {"Cs": 0.212, "Au": 0.166, "Cl": 0.211}, "rms_displacement_along_one_axis_at_0_K_Å": {"Cs": 0.055, "Au": 0.042, "Cl": 0.069}, "rms_displacement_by_axis_at_298_K_Å": {"Cs": {"a": 0.234, "b": 0.179, "c": 0.201}, "Au": {"a": 0.181, "b": 0.155, "c": 0.157}, "Cl": {"a": 0.211, "b": 0.194, "c": 0.22}}}, "ground_state": {"method": "r²SCAN+rVV10", "program": "dft", "energy_above_hull_meV_per_atom": 0, "magnetic_order": "none"}, "notes_on_the_results": {"notes": ["The zone's boundary is listed only where a wave doubles the cell. The softest mode there has 38% of its kinetic energy on Cl, 36% on Cs and 26% on Au.", "The remaining notes are on the crystal's structure and ground state.", "Learned potentials relaxed some other structures of this formula and put them higher, and DFT didn't calculate them, so one may still be lower."]}, "run_times": {"this_property": ["r²SCAN+rVV10 single point, 91 runs: from 13 s (12 atoms, 120 k-points) to 43 s (24 atoms, 60 k-points) on 16 vCPUs (AMD EPYC), summing to 41 min.", "r²SCAN DFPT permittivity and Born charges with their ground state (12 atoms, 48 k-points, further k-points of its own for the field's response): 20 s on 16 vCPUs (AMD EPYC).", "phonopy, phonon spectrum and thermal properties from given force constants (12 atoms): 5 s on 4 vCPUs (AMD EPYC).", "phonopy, phonon density of states from given force constants (12 atoms): 3 s on 4 vCPUs (AMD EPYC).", "phonopy, phonon dispersion from given force constants (12 atoms): 3 s on 4 vCPUs (AMD EPYC).", "Together these used 11 vCPU-hours."]}}